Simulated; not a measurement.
{"formula": "TmNi2B2C", "space_group": "I4/mmm", "property": "sound speeds, the Debye temperature, and rough estimates of the thermal conductivity", "method": {"name": "Christoffel's equation for sound, starting from the crystal as relaxed in optB88-vdW", "program": "VASP 6.6.1", "run_in": "optB88-vdW", "by_quantity": ["Debye temperature, longitudinal speed of sound, transverse speed of sound: optB88-vdW, from the elastic constants"], "in_general": "The elastic constants, from strained cells in the ground state's own method, give the speeds and the Debye temperature. Cahill's model gives the conductivity of a glass, and Slack's formula a rough one for the crystal, with no scattering calculated and the anharmonicity guessed from Poisson's ratio. In our test on 51 measured crystals, with r²SCAN's elastic constants, Slack's was typically off by a factor of 2.6, either way. The ground state's own program gives the stresses. Our own scripts fit the elastic constants to them, and apply the published formulas.", "caveats": ["Our PAW files hold the 4f electrons of Tm in the core, as those of a trivalent ion, so its 4f moments and levels are left out unless a method treats that shell by name."]}, "structure": {"cell": {"a": 3.495, "c": 10.496}, "sites": [["Tm", "2a", 0, 0, 0], ["Ni", "4d", 0, 0.5, 0.25], ["B", "4e", 0, 0, 0.3585], ["C", "2b", 0, 0, 0.5]], "relaxed_in": "optB88-vdW", "starting_structure": "a calculated one from the Materials Project"}, "values": {"longitudinal_sound_speed_of_a_polycrystal_in_km/s": 5.9, "shear_sound_speed_of_a_polycrystal_in_km/s": 2.99, "Debye_mean_of_the_sound_speeds_in_km/s": 3.31, "highest_sound_speed_in_any_direction_in_km/s": 6.55, "lowest_sound_speed_in_any_direction_in_km/s": 2.62, "acoustic_impedance_of_a_polycrystal_in_MRayl": 48.9, "Debye_temperature_from_the_elastic_constants_in_K": 447, "least_lattice_thermal_conductivity_at_300_K_by_Cahill's_model_in_W/(m_K)": 1.15, "lattice_thermal_conductivity_at_300_K_by_Slack's_formula_in_W/(m_K)": null}, "notes_on_the_results": {"notes": ["Sound, from the elastic constants by VASP's optB88-vdW: in a polycrystal 5.90 km/s lengthwise and 2.99 in shear, from a bulk modulus of 190 GPa, a shear modulus of 73.9 GPa and a density of 8.29 g/cm³. Its acoustic impedance is 48.9 MRayl.", "The three waves' speeds in km/s are 5.83, 4.05 and 2.62 along a; 5.88, 2.62 and 2.62 along c. Over all directions they range from 2.62 to 6.55.", "Debye temperature: 447 K, from a mean speed of 3.31 km/s, which is over the single crystal's directions and weights the slowest waves most.", "Cahill's model gives 1.15 W/(m K) at 300 K for the conductivity that its lattice would have as a glass, which is roughly the least that it could have.", "In optB88-vdW it is a metal, whose electrons carry and scatter heat, so Slack's estimate is left out."]}, "run_times": {"this_calculation": ["The learned potential PET-OMat, finite-difference Hessian to precondition DFT's relaxation, 4 runs (6 atoms): 8 to 10 s each on 4 vCPUs (AMD EPYC), summing to 37 s.", "VASP, optB88-vdW relaxation in a fixed cell for the elastic constants, 4 runs (6 atoms, 19×19×19 k-mesh): from 17 min (2 steps) to 58 min (3 steps) on 16 vCPUs (AMD EPYC), summing to 2.6 h.", "Together these used 41 vCPU-hours."]}}